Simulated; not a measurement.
{"formula": "YTeO3(NO3)", "space_group": "Cmce", "property": "phonon spectrum", "method": {"name": "harmonic phonons by finite displacements in r²SCAN+rVV10", "program": "The DFT code for the forces and phonopy 4.13 for the interpolation, with our own scripts for the force constants and sums", "known_error": "In our tests of r²SCAN on insulators without moments, the highest optical frequency at Γ, without any longitudinal shift, was typically 1.3% from the measured one (91 crystals) and the entropy at 298 K 1.2% (62), with nine in ten within about 6 and 4%, but one soft polar mode was 30% too low."}, "notes": ["The force constants are from frozen waves at 6 distinct wavevectors, on a superlattice that is at least 15 Å across.", "The LO–TO splitting is from Born charges and ε∞ found by perturbation theory with r²SCAN.", "The optical frequencies at Γ are without the shift of the longitudinal modes.", "The sums over the modes are given whether or not the crystal survives to each temperature, and leave out anharmonicity and thermal expansion.", "An instability between the calculated wavevectors could be missed, as could a weak one to a uniform strain.", "The Debye temperature is that of a Debye spectrum with the same mean frequency, and can lie far from the usual one, which rests on the sound waves.", "The dispersion's lines are in the reciprocal axes of the conventional cell, and run from Γ up to the wave that doubles the primitive cell. A point with * is interpolated, which is least sure for the lowest branches, and can make a real mode imaginary. At ζ = 0 the longitudinal modes have their shift for that direction. Only the lowest and the highest modes are listed, and … stands for the rest.", "Wavevectors q are in the reciprocal axes of the conventional cell. After ≡ comes the shortest equivalent one.", "The values leave out spin–orbit coupling.", "The remaining notes are on the crystal's structure and ground state.", "The gap in r²SCAN+rVV10 is typically 20 to 30% too narrow, by our tests."], "values": {"has_imaginary_modes": false, "highest_frequency_cm-1": 1562, "optical_frequencies_at_gamma_cm-1": [59, 60, 69, 72, 74, 83, 89, 90, 94, 96, 98, 99, 109, 123, 125, 127, 127, 128, 129, 137, 138, 141, 142, 148, 151, 153, 158, 164, 165, 166, 167, 169, 177, 181, 184, 184, 198, 200, 205, 212, 218, 225, 232, 240, 245, 251, 253, 253, 262, 264, 276, 276, 283, 296, 299, 310, 314, 316, 319, 406, 409, 411, 413, 420, 436, 497, 523, 528, 562, 586, 601, 605, 642, 661, 664, 708, 709, 710, 710, 713, 732, 740, 762, 770, 773, 776, 782, 783, 793, 799, 800, 805, 806, 1041, 1042, 1043, 1048, 1293, 1297, 1300, 1308, 1525, 1538, 1542, 1555], "highest_longitudinal_frequency_at_gamma_cm-1": 1562, "frequencies_at_zone_boundary_cm-1": {"q = (1, 0, 0) ≡ (0, 1, 0)": [24, 26, 47, 57, 64, 69, 70, 72, 77, 78, 83, 85, 91, 100, 103, 104, 119, 124, 126, 128, 130, 135, 140, 140, 141, 147, 147, 149, 152, 155, 158, 162, 166, 168, 171, 174, 185, 188, 190, 201, 204, 211, 213, 214, 225, 226, 243, 246, 249, 252, 253, 261, 263, 274, 279, 289, 299, 299, 310, 312, 316, 322, 411, 413, 415, 420, 429, 436, 497, 525, 532, 560, 586, 601, 605, 643, 664, 664, 709, 709, 710, 711, 713, 740, 742, 769, 772, 774, 777, 780, 781, 796, 799, 800, 805, 806, 1039, 1044, 1049, 1051, 1292, 1296, 1319, 1323, 1537, 1541, 1543, 1556], "q = (0, 0, 1/2)": [35, 35, 52, 52, 70, 70, 73, 73, 75, 75, 92, 92, 94, 94, 103, 103, 120, 120, 135, 135, 137, 137, 142, 142, 142, 142, 148, 148, 152, 152, 156, 156, 167, 167, 180, 180, 189, 189, 190, 190, 195, 195, 215, 215, 225, 225, 251, 251, 253, 253, 263, 263, 271, 271, 276, 276, 306, 306, 311, 311, 313, 313, 405, 405, 416, 416, 433, 433, 511, 511, 560, 560, 591, 591, 621, 621, 693, 693, 708, 708, 710, 710, 716, 716, 756, 756, 774, 774, 780, 780, 789, 789, 799, 799, 806, 806, 1041, 1041, 1045, 1045, 1299, 1299, 1304, 1304, 1533, 1533, 1559, 1559], "q = (1, 0, 1/2) ≡ (0, 1, 1/2)": [38, 38, 54, 54, 71, 71, 74, 74, 75, 75, 88, 88, 92, 92, 101, 101, 123, 123, 132, 132, 133, 133, 139, 139, 143, 143, 147, 147, 153, 153, 153, 153, 164, 164, 181, 181, 192, 192, 193, 193, 196, 196, 221, 221, 223, 223, 249, 249, 251, 251, 259, 259, 269, 269, 280, 280, 307, 307, 311, 311, 313, 313, 410, 410, 416, 416, 433, 433, 513, 513, 552, 552, 591, 591, 621, 621, 694, 694, 694, 694, 709, 709, 710, 710, 765, 765, 773, 773, 780, 780, 790, 790, 799, 799, 805, 805, 1041, 1041, 1048, 1048, 1293, 1293, 1318, 1318, 1533, 1533, 1560, 1560], "q = (1/2, 1/2, 0)": [49, 49, 57, 57, 66, 66, 77, 77, 82, 82, 90, 90, 95, 95, 109, 109, 115, 115, 128, 128, 132, 132, 140, 140, 145, 145, 152, 152, 155, 155, 162, 162, 170, 170, 183, 183, 198, 198, 205, 205, 209, 209, 211, 211, 222, 222, 239, 239, 240, 240, 249, 249, 268, 268, 270, 270, 304, 304, 318, 318, 371, 371, 377, 377, 421, 421, 483, 483, 517, 517, 522, 522, 616, 616, 648, 648, 661, 661, 708, 708, 710, 710, 720, 720, 768, 768, 772, 772, 781, 781, 782, 782, 803, 803, 803, 803, 1042, 1042, 1046, 1046, 1300, 1300, 1305, 1305, 1533, 1533, 1548, 1548], "q = (1/2, 1/2, 1/2)": [61, 61, 63, 63, 74, 74, 75, 75, 82, 82, 86, 86, 98, 98, 101, 101, 121, 121, 122, 122, 140, 140, 141, 141, 144, 144, 148, 148, 152, 152, 153, 153, 184, 184, 186, 186, 197, 197, 198, 198, 210, 210, 218, 218, 220, 220, 222, 222, 254, 254, 256, 256, 265, 265, 269, 269, 308, 308, 310, 310, 372, 372, 373, 373, 443, 443, 446, 446, 519, 519, 522, 522, 621, 621, 624, 624, 698, 698, 700, 700, 709, 709, 710, 710, 771, 771, 774, 774, 778, 778, 783, 783, 803, 803, 803, 803, 1042, 1042, 1045, 1045, 1298, 1298, 1306, 1306, 1537, 1537, 1549, 1549]}, "dispersion_cm-1": {"(ζ, 0, 0)": {"ζ = 0": [0, 0, 0, 59, 60, 69, 72, 75, 83, 89, 90, 94, 96, 99, 105, 109, 123, "…", 1308, 1525, 1538, 1542, 1555], "ζ = 1/2*": [45, 53, 56, 59, 60, 71, 74, 78, 80, 87, 88, 89, 94, 97, 107, "…", 1307, 1531, 1535, 1547, 1548], "ζ = 1": [24, 26, 47, 57, 64, 69, 70, 72, 77, 78, 83, 85, 91, 100, 103, "…", 1323, 1537, 1541, 1543, 1556]}, "(0, ζ, 0)": {"ζ = 0": [0, 0, 0, 59, 60, 69, 72, 74, 83, 89, 90, 94, 96, 98, 99, 109, 123, "…", 1329, 1538, 1541, 1542, 1555], "ζ = 1/2*": [15, 21, 33, 55, 62, 70, 71, 72, 82, 83, 88, 90, 91, 99, 101, "…", 1327, 1537, 1541, 1543, 1555], "ζ = 1": [24, 26, 47, 57, 64, 69, 70, 72, 77, 78, 83, 85, 91, 100, 103, "…", 1323, 1537, 1541, 1543, 1556]}, "(0, 0, ζ)": {"ζ = 0": [0, 0, 0, 60, 61, 69, 72, 74, 83, 89, 90, 94, 96, 98, 99, 109, 123, "…", 1308, 1525, 1542, 1555, 1562], "ζ = 1/4*": [20, 27, 36, 58, 65, 67, 72, 74, 77, 87, 88, 92, 93, 97, 104, "…", 1307, 1528, 1539, 1556, 1562], "ζ = 1/2": [35, 35, 52, 52, 70, 70, 73, 73, 75, 75, 92, 92, 93, 93, 103, 103, 120, 120, 135, 135, 137, 137, 142, 142, 142, 142, 148, 148, 152, 152, "…", 1045, 1045, 1299, 1299, 1304, 1304, 1533, 1533, 1559, 1559]}}, "density_of_states": {"bin_width_cm-1": 100, "percent_of_modes": [13, 24, 16, 7, 4, 4, 5, 14, 3, 0, 4, 0, 2, 2, 0, 4]}, "mean_frequency_cm-1": 449, "mean_frequency_by_element_cm-1": {"Y": 185, "N": 930, "Te": 199, "O": 454}, "debye_temperature_of_the_mean_frequency_K": 861, "widest_gap_cm-1": 241, "branch_groups": [{"branches": 72, "range_cm-1": [0, 566], "kinetic_energy_percent": {"O": 64, "Y": 17, "Te": 16}}, {"branches": 24, "range_cm-1": [586, 806], "kinetic_energy_percent": {"O": 82, "N": 15}}, {"branches": 4, "range_cm-1": [1039, 1051], "kinetic_energy_percent": {"O": 92}}, {"branches": 4, "range_cm-1": [1292, 1329], "kinetic_energy_percent": {"N": 66, "O": 34}}, {"branches": 4, "range_cm-1": [1525, 1562], "kinetic_energy_percent": {"N": 68, "O": 32}}], "zero_point_energy_meV_per_atom": 83.4, "vibrational_free_energy_meV_per_atom": {"50 K": 83, "100 K": 81, "200 K": 70, "298 K": 52, "600 K": -37, "1000 K": -207}, "vibrational_entropy_J_per_K_mol_atoms": {"50 K": 2.1, "100 K": 6.6, "200 K": 14.6, "298 K": 20.9, "600 K": 34.7, "1000 K": 46.4}, "isochoric_heat_capacity_J_per_K_mol_atoms": {"50 K": 4.1, "100 K": 9.0, "200 K": 14.2, "298 K": 17.3, "600 K": 21.8, "1000 K": 23.6}, "isochoric_specific_heat_at_298_K_J_per_g_K": 0.478, "mean_on_site_force_constant_N_per_m": {"Y": 223, "N": 934, "Te": 466, "O": 303}, "rms_displacement_along_one_axis_at_298_K_Å": {"Y": 0.089, "N": 0.122, "Te": 0.083, "O": 0.137}, "rms_displacement_along_one_axis_at_0_K_Å": {"Y": 0.038, "N": 0.059, "Te": 0.033, "O": 0.069}, "rms_displacement_by_axis_at_298_K_Å": {"Y": {"a": 0.076, "b": 0.106, "c": 0.084}, "N": {"a": 0.147, "b": 0.109, "c": 0.106}, "Te": {"a": 0.07, "b": 0.089, "c": 0.089}, "O": {"a": 0.169, "b": 0.124, "c": 0.112}}}, "structure": {"cell": {"a": 7.671, "b": 15.312, "c": 8.726}, "sites": [["Y", "8f", 0, 0.227, 0.0066], ["N", "8f", 0, 0.1015, 0.2616], ["Te", "8e", 0.25, 0.3952, 0.25], ["O", "8f", 0, 0.053, 0.3714], ["O", "8f", 0, 0.0761, 0.1249], ["O", "8f", 0, 0.1335, 0.8044], ["O", "8f", 0, 0.1859, 0.2783], ["O", "16g", 0.219, 0.1817, 0.5819]], "relaxed_in": "r²SCAN+rVV10", "starting_structure": "a calculated one from the Open Quantum Materials Database"}, "ground_state": {"method": "r²SCAN+rVV10", "program": "dft", "energy_above_hull_meV_per_atom": 20, "magnetic_order": "none"}, "notes_on_the_results": {"notes": ["The zone's boundary is listed only where a wave doubles the cell. The softest mode there has 45% of its kinetic energy on Te, 30% on Y and 24% on O, and moves the atoms mostly along a. O moves furthest."]}, "run_times": {"this_property": ["r²SCAN+rVV10 single point, 140 runs: from 14 s (36 atoms, 48 k-points) to 56 s (72 atoms, 24 k-points) on 16 vCPUs, summing to 85 min.", "r²SCAN DFPT permittivity and Born charges with their ground state (36 atoms, 3×3×3 k-mesh, further k-points of its own for the field's response): 38 s on 16 vCPUs (AMD EPYC).", "phonopy, phonon spectrum and thermal properties from given force constants (36 atoms): 10 s on 4 vCPUs (AMD EPYC).", "phonopy, phonon density of states from given force constants (36 atoms): 5 s on 4 vCPUs (AMD EPYC).", "phonopy, phonon dispersion from given force constants (36 atoms): 2 s on 4 vCPUs (AMD EPYC).", "Together these used 23 vCPU-hours."]}}